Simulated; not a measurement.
{"film": "amorphous In–Ga–Zn oxide (In:Ga:Zn = 5:1:6)", "defect": "an added water molecule", "series": "Water molecules in amorphous In–Ga–Zn oxide (In:Ga:Zn = 5:1:6), from site to site", "method": "Plane-wave PAW DFT in our DFT code, at the one k-point (¼, ¼, ¼) and at the film's own fixed lattice. r²SCAN found the structures, with the middle of a smooth cutoff at 330 eV in the searches and then at 540 eV. HSE06, DD-PBE0 and HISS are single points at those structures, at 510 eV. DD-PBE0 has 1/ε∞ = 0.256 of exact exchange, by the film's calculated ε∞, and HISS is a double range-separated hybrid. An even number of electrons was relaxed without spin, and then tested for a lower magnetic state in r²SCAN, but not in the hybrids. \"HSE06, relaxed\" is no single point, but has each structure converged again in HSE06. At each charge DFT relaxed starting structures about the site. Where a first round of those gave a form of the wanted sort, with an even number of electrons, a learned potential proposed more. The lowest form of that sort was taken, which needn't be the lowest in the cell. Where hops were searched, it then settled, step by step, into any lower minimum that it reaches with its charge kept, either over less than 0.2 eV or, if that minimum is no hop away, by a way no higher than its lowest hop. The film wasn't annealed about it. Only the neutral molecule was searched, whole or split into two hydroxyls. For those, each H in turn was also tried on every O within 6 Å of the chosen one, so they needn't be neighbours. The first starts lay within about 3.5 Å of the chosen O, and were followed wherever they relaxed to. No dispersion correction was added, which would lower a molecule's energy in the film. Its turning and rattling are treated as harmonic vibrations, which is crude in a wide void. A formation energy counts from the free molecule at rest. The edges are from a 2×2×2 mesh through Γ. Electrons that spread over more than a quarter of the atoms are the band's, and give no value. Atoms' charges and spins, lengths and harmonic wavenumbers are r²SCAN's, the last with all but the defect's own atoms held. A free energy adds the ideal gases, those atoms' modes and an O₂'s spin states, less the chosen O's three modes for each O of the film that those atoms include or replace, and no other change in the film's vibrations or edges. To see whether the glass itself had relaxed, each of r²SCAN's forms was undone and relaxed, which can miss a gain. A form one hop away wasn't, and may include one. It's the end of a hop that was recorded, and others may end lower. In, Ga and Zn count as bonded to O, F or N within 2.65, 2.35 and 2.5 Å, and to Cl within 0.35 more. Two anions are bonded within 2.1 Å, or 2.3 with Cl. A metal's count of O leaves out an added O₂. Its bond to O is broken or made if it passes that length by 0.15 Å on both sides. Coordinates are in Å from the middle of the defect's anions, or from the O that has most of a lone hole, as are a form's distances to the chosen site and to other forms. The film's change leaves out any atom that is added or taken out, with its bonds.", "film's_making": "The film is modelled by 7 cubic, periodic and stoichiometric cells of 162 atoms, with no surface and no hydrogen of their own. A learned potential cooled each from a melt, at 10 K/ps from 1,900 to 700 K, at no pressure. 1 more of this film's cells was dropped for beginning to crystallise. r²SCAN relaxed the cells to zero pressure, though a cube keeps a shear stress of about 1 GPa, and aged them: it put a vacancy (neutral, and +2) or a proton at each O, or a hydride beside each metal atom, relaxed, undid that and relaxed again, and kept any form that was over 0.04 eV lower with no O–O or metal–metal bond. A wider search can still find lower ones. A sputtered or ALD film isn't made so, and its structure may differ.", "known_errors": "At 30 sites of ten such defects in three compositions, r²SCAN's search was repeated with up to twice the starts and other random shakes. Of their 55 forms, 51 kept their energy within 0.05 eV. The other four differed by 0.3 to 0.5 eV (20 to 35% of r²SCAN's mean gap), two each way, so a search can miss a lower form. In cells four times as large, relaxed again in r²SCAN at the lower cutoff and with no new search, 55 formation energies moved by 0.13 eV, and 39 levels by 0.12 (root mean squares; both about 9% of that gap). Those of charged added O, of two holes and of two trapped electrons moved by up to 0.5. At the same structures, 16 r²SCAN levels differed in VASP by 0.04 eV, and 47 formation energies by 0.08 (root mean squares; 3 and 6% of that gap).", "lab_check": "No energy or level of this defect in an amorphous film was compared with a measurement, so those and their trends with composition are unchecked. In crystals, the enthalpies of making Zn(OH)₂, GaOOH and In(OH)₃ from their metals' oxides and water vapour were compared with measured ones, at 298 K and with r²SCAN's harmonic modes. HSE06's were 20% off (0.14 eV for each H₂O; a root mean square), within our bar of 0.2 eV, DD-PBE0's 19%, HISS's 18% and r²SCAN's 6%. HSE06's changes between metals were off by 97% of the measured changes (0.2 eV), which misses our bar of 50%, mostly as it binds GaOOH's water too weakly. The other hybrids' were about as far off, and r²SCAN's by 25%.", "cell": {"atoms": "In30 Ga6 Zn36 O90", "side_Å": 12.75, "film's_density_g/cm³": 6.14}, "site": "cell 4, site 74, an O that was chosen beside its cell's widest void", "cell's_gap_eV": {"r²SCAN": 1.13, "HSE06": 2.22, "DD-PBE0": 2.97, "HISS": 3.11, "HSE06, relaxed": 2.28}, "charges": [{"charge": "0", "starting_structures": "182", "it_is": "two hydroxyls", "its_anions": [{"atom": "O", "its_metals_(and_how_many_O_each_has)": "Zn at 2.01 Å (4 O), Zn at 2.18 Å (6 O), In at 2.21 Å (6 O)", "Bader_charge_e": -1.28}, {"atom": "O", "its_metals_(and_how_many_O_each_has)": "Ga at 2.04 Å (5 O), In at 2.35 Å (6 O), Zn at 2.38 Å (5 O)", "Bader_charge_e": -1.26}], "hydrogen": [{"nearest_O_Å": 0.977, "next_O_Å": 1.92, "between_those_O_Å": 2.89, "nearest_O's_metals": "Zn at 2.01 Å (4 O), Zn at 2.18 Å (6 O), In at 2.21 Å (6 O)", "other_H_Å": 2.413, "Bader_charge_e": 0.59}, {"nearest_O_Å": 0.968, "next_O_Å": 2.17, "between_those_O_Å": 3.13, "nearest_O's_metals": "Ga at 2.04 Å (5 O), In at 2.35 Å (6 O), Zn at 2.38 Å (5 O)", "other_H_Å": 2.413, "Bader_charge_e": 0.56}], "from_the_chosen_site_Å": 2.57, "film's_change": {"furthest_move": "O by 0.97 Å", "move_over_0.5_Å": "4 O and 1 In", "bonds_broken": "2 In–O and 2 Zn–O", "bonds_made": "1 In–O and 2 Zn–O"}, "atoms_within_3.5_Å_xyz": "H 0.02 0.07 0.47; O -0.15 0.16 1.43; O 0.15 -0.16 -1.43; H 1.04 -0.48 -1.65; Zn -0.93 -2.12 -0.61; O -1.76 1.90 0.06; O -2.45 -0.86 -0.43; In -0.19 2.16 -1.52; Zn 1.65 -0.34 2.17; In -2.36 0.23 1.41; O 1.03 2.56 0.15; Zn -0.35 2.33 1.53; Zn 2.41 1.32 -0.59; O 2.78 -0.27 0.43; O 0.98 -2.88 -0.43; Ga -0.80 -0.52 -3.20; Zn -3.03 1.01 -1.35; O -1.57 1.26 -2.82; O 1.83 1.81 -2.36", "its_own_atoms'_wavenumbers_cm⁻¹": [3683, 3504, 1039, 880, 853, 724, 478, 372, 339, 309, 270, 228], "formation_energy_eV": {"r²SCAN": -1.06, "HSE06": -0.72, "DD-PBE0": -0.74, "HISS": -0.86, "HSE06, relaxed": -0.71}, "to_add_for_a_free_energy_eV": {"against": "0.01 bar of H₂O", "100 °C": 0.86}, "lowest_form_of_the_other_sort": {"it_is": "a whole molecule", "its_anions": [{"atom": "O", "its_metals_(and_how_many_O_each_has)": "Ga at 2.25 Å (5 O)", "Bader_charge_e": -1.29}], "hydrogen": [{"nearest_O_Å": 1.037, "next_O_Å": 1.57, "between_those_O_Å": 2.59, "nearest_O's_metals": "Ga at 2.25 Å (5 O)", "other_H_Å": 1.553, "Bader_charge_e": 0.63}, {"nearest_O_Å": 0.995, "next_O_Å": 1.72, "between_those_O_Å": 2.7, "nearest_O's_metals": "Ga at 2.25 Å (5 O)", "other_H_Å": 1.553, "Bader_charge_e": 0.61}], "from_the_chosen_site_Å": 2.82, "film's_change": {"furthest_move": "O by 0.65 Å", "move_over_0.5_Å": "1 O", "bonds_broken": "1 Zn–O"}, "atoms_within_3.5_Å_xyz": "O 0.00 0.00 0.00; H 0.27 -0.95 0.14; H -0.32 0.23 0.96; Ga -1.10 -0.20 -1.95; O -0.48 0.46 2.50; Zn 1.99 1.60 0.54; O -1.22 -1.97 -1.33; O 0.70 -2.51 0.72; O -1.73 1.56 -1.55; O 1.45 2.05 -1.25; Zn -1.81 -2.19 0.57; O -2.82 -0.49 0.70; In -0.50 2.90 -0.43; O 2.53 0.06 1.56; O 2.68 -0.98 -1.34; In 2.62 -1.79 0.55; O 0.35 -0.17 -3.20; O 0.76 3.03 1.25; O -2.01 2.41 1.25; Zn 1.28 0.05 3.22", "its_own_atoms'_wavenumbers_cm⁻¹": [3136, 2424, 1670, 1068, 954, 800, 315, 268, 223], "formation_energy_eV": {"r²SCAN": -0.52, "HSE06": -0.2, "DD-PBE0": -0.22, "HISS": -0.29, "HSE06, relaxed": -0.21}, "to_add_for_a_free_energy_eV": {"against": "0.01 bar of H₂O", "100 °C": 0.82}}}], "two_hydroxyls_over_the_whole_molecule_eV": {"r²SCAN": -0.54, "HSE06": -0.53, "DD-PBE0": -0.53, "HISS": -0.57, "HSE06, relaxed": -0.51}, "notes": ["At charge 0, the film doesn't go back once the defect is undone, but in r²SCAN stays 0.18 eV over where it began."], "note_on_the_runs": "A run of rough relaxations has up to four, with the time of all and the steps of the longest.", "run_times": ["rough r²SCAN relaxations of a search, in our DFT code, 50 runs (162 to 165 atoms): 102 to 1,564 s each on 4 vCPUs (AMD EPYC, Intel Xeon).", "relaxations with a learned potential, and not DFT (165 atoms): 8 s on one shared H100.", "r²SCAN relaxation and single point, in our DFT code, 3 runs (162 to 165 atoms): 200 to 368 s each on 8 vCPUs (AMD EPYC, Intel Xeon).", "single points in HSE06, DD-PBE0, HISS, with the search for lower states, in our DFT code, 2 runs (165 atoms): 47 to 69 s each on one H100.", "HSE06 relaxation and single point, in our DFT code, 2 runs (165 atoms): 23 to 47 s each on one H100.", "r²SCAN force constants by finite differences, in our DFT code, 3 runs (162 to 165 atoms): 167 to 949 s each on 8 vCPUs (AMD EPYC, Intel Xeon).", "the molecule H₂O in each method, with its modes, in our DFT code (3 atoms): 229 s on 8 vCPUs (AMD EPYC 9755).", "rough r²SCAN relaxations of a search, in our DFT code (162 atoms): 12 s on one H200.", "r²SCAN relaxation and single point, in our DFT code (162 atoms): 12 s on one H200.", "single points in HSE06, DD-PBE0, HISS, with the search for lower states, in our DFT code (162 atoms): 39 s on one H200.", "HSE06 relaxation and single point, in our DFT code (162 atoms): 19 s on one H200.", "single points in r²SCAN, HSE06, DD-PBE0, HISS, with the search for lower states, in our DFT code (162 atoms): 144 s on one H200.", "single points in HSE06, with the search for lower states, in our DFT code (162 atoms): 42 s on one H200."]}